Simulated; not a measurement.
{"formula": "La4RhGa", "space_group": "C2/c", "property": "relaxed structure and formation energy", "method": {"name": "r²SCAN", "program": "dft", "known_error": "On alloys and other crystals with few anions or none in our tests, it missed measured formation enthalpies by 0.05 eV per atom and volumes by 1.5% on average. Its competing phases and elements may have used any of our builds. Put on one zero, their energies agreed within 0.13 meV per atom in nine of ten, but about one magnetic run in fifty ended in another state."}, "notes": ["The hull is built from a list of measured and predicted phases of these elements, in the same method. Most of those were relaxed by a learned potential and then loosely by DFT, which in a few left the potential's cell as it was.", "In our tests the cohesive energies of 22 transition metals missed by 0.4 eV per atom on average, and a compound carries its elements' errors in proportion.", "The states at the Fermi level are averaged over about 0.1 eV.", "A label such as La1 counts that element's sites, in the structure's order.", "The formation energy is relative to double hcp La, fcc Rh and α-Ga.", "Our list of phases has no other structure of this formula, so none was compared."], "caution": "Some of these results are doubtful; see the notes after them.", "structure": {"cell": {"a": 9.029, "b": 14.28, "c": 6.314, "beta": 119.27}, "sites": [["La", "8f", 0.1211, 0.1892, 0.0823], ["La", "8f", 0.2178, 0.4327, 0.3252], ["Rh", "4e", 0, 0.0059, 0.25], ["Ga", "4e", 0, 0.6225, 0.25]], "relaxed_in": "r²SCAN", "before_relaxation": {"source": "a calculated one from the Alexandria database", "space_group": "C2/c", "cell": {"a": 9.011, "b": 14.197, "c": 6.28, "beta": 118.39}, "sites": [["La", "8f", 0.1212, 0.1887, 0.0817], ["La", "8f", 0.2162, 0.4308, 0.3233], ["Rh", "4e", 0, 0.0033, 0.25], ["Ga", "4e", 0, 0.6222, 0.25]]}}, "values": {"formation_energy_eV_per_atom": -0.518, "energy_above_hull_meV_per_atom": 47, "cohesive_energy_eV_per_atom": 4.52, "band_gap_eV": 0.0, "states_at_fermi_level_per_eV_per_atom": 0.78, "unenhanced_sommerfeld_coefficient_mJ_per_K2_per_mol_of_atoms": 1.83, "density_g_per_cm3": 6.81, "volume_Å3_per_atom": 29.59, "magnetic_order": "ferromagnetic", "kind_of_order_is_decided_in_this_method": false, "net_moment_μB_per_formula_unit": 0.27, "dimensions_of_bonding": 3, "is_polar": false, "nearest_neighbours_Å": {"La–Rh": 2.79, "La–Ga": 3.19}, "neighbours": {"La1": "2 Ga at 3.19 and 3.25 Å, 2 Rh at 3.21 and 3.33 Å and 8 La at 3.45 to 3.93 Å", "La2": "2 Rh at 2.79 and 3.00 Å, 3 Ga (1 at 3.24, 1 at 3.27 and 1 at 4.10 Å) and 8 La at 3.57 to 3.93 Å", "Rh": "8 La at 2.79 to 3.33 Å and 2 Rh at 3.16 Å", "Ga": "10 La (8 at 3.19 to 3.27 and 2 at 4.10 Å)"}, "lowest_mixture_of_other_formulas": [{"formula": "La7Rh3", "space_group": "P6_3mc", "share_of_atoms": 0.556, "formation_energy_eV_per_atom": -0.572, "structure_is_from": "the Materials Project"}, {"formula": "La5Ga3", "space_group": "P4/ncc", "share_of_atoms": 0.444, "formation_energy_eV_per_atom": -0.557, "structure_is_from": "the Materials Project"}], "energy_above_that_mixture_meV_per_atom": 47}, "notes_on_the_results": {"notes": ["DFT reaches this structure both by itself and after a learned potential has taken the relaxation's first steps. No distortion of lower symmetry was looked for, except any that an order of spins or orbitals brings, so the crystal may be unstable against one.", "The magnetic order is undecided, since the lowest states are too close to rank with confidence. DFT often gives a metal weak moments that the real one lacks, so this one's may not be real."]}, "run_times": {"relaxation_and_ground_state": ["The learned potential PET-MAD, first guess at the structure, which DFT may not use (12 atoms): 13 s on 4 vCPUs (AMD EPYC).", "r²SCAN single point, 3 runs (12 atoms): from 18 s (96 k-points, light settings) to 52 s (36 k-points, spin-polarised) on 4 vCPUs (AMD EPYC), summing to 1.9 min.", "r²SCAN single point, 12 runs: from 19 s (12 atoms, 288 k-points) to 96 s (24 atoms, 64 k-points, spin-polarised, light settings) on 16 vCPUs (AMD EPYC), summing to 7.1 min.", "r²SCAN relaxation, 3 runs (12 atoms): from 21 s (120 k-points, 5 steps) to 94 s (128 k-points, spin-polarised, 10 steps) on 16 vCPUs (AMD EPYC), summing to 3.2 min.", "r²SCAN single point with band energies (12 atoms, 288 k-points, bands at 203 k-points, spin-polarised): 1.7 min on 16 vCPUs (AMD EPYC).", "Together these used 3.3 vCPU-hours."]}}